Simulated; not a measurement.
{"formula": "Sc6InP2S3", "space_group": "C2/m", "property": "plasma frequency and Fermi velocity", "method": {"name": "r²SCAN", "program": "The DFT code and BoltzTraP2 26.3.1", "known_error": "In our tests on 28 metals, its plasma frequencies missed the measured ones by 13% in the median and were mostly too high, most of all in the magnets Fe and FeSn, at 1.7 and 2.6 times the measured."}, "notes": ["BoltzTraP2 interpolated the bands from 770 irreducible k-points. The sums over the Fermi surface are at 300 K, without spin–orbit coupling. The plasma frequency is Drude's, unscreened. All electrons are taken to have one mean free path λ, which isn't calculated. Correlations that make electrons heavier are left out."], "values": {"plasma_frequency_eV": 3.15, "rms_fermi_velocity_1e5_m_per_s": 4.68, "resistivity_times_mean_free_path_1e-16_ohm_m2": 24.1, "lowest_plasma_frequency_eV": 2.86, "highest_plasma_frequency_eV": 3.32, "resistivity_times_mean_free_path_along_best_axis_1e-16_ohm_m2": 21.7, "resistivity_times_mean_free_path_along_worst_axis_1e-16_ohm_m2": 29.4}, "structure": {"cell": {"a": 16.6, "b": 3.716, "c": 7.72, "beta": 103.86}, "sites": [["Sc", "4i", 0.1717, 0, 0.5763], ["Sc", "4i", 0.1737, 0, 0.0949], ["Sc", "4i", 0.499, 0, 0.7263], ["In", "2a", 0, 0, 0], ["P", "4i", 0.3333, 0, 0.666], ["S", "2c", 0, 0, 0.5], ["S", "4i", 0.3329, 0, 0.1701]], "relaxed_in": "r²SCAN", "starting_structure": "a calculated one from the Alexandria database"}, "ground_state": {"method": "r²SCAN", "program": "dft", "energy_above_hull_meV_per_atom": 102, "magnetic_order": "none"}, "notes_on_the_results": {"notes": ["The plasma frequency is 3.32 eV along b, 3.26 at 30° from [101] and 2.86 at 11° from [10−1], with a root mean square of 3.15. On their own k-mesh, these sums have 0.33 states per eV and atom at the Fermi level.", "The resistivity times λ is 21.7 × 10⁻¹⁶ Ω m² at 12° from the normal to the ab plane, 22.5 along b and 29.4 at 12° from a, with a harmonic mean of 24.1."]}, "run_times": {"this_property": ["r²SCAN single point with band energies, 5 runs (12 atoms, 192 k-points): from 13 s (bands at 770 k-points) to 42 s (bands at 320 k-points) on 16 vCPUs, summing to 1.9 min.", "BoltzTraP2, band interpolation and Boltzmann transport, 3 runs (12 atoms, 6 bands): from 3 s (112 irreducible k-points) to 5 s (770 irreducible k-points) on 4 vCPUs (AMD EPYC), summing to 12 s.", "Together these used 31 vCPU-minutes."]}}